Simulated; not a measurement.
{"formula": "Sr2CuUO6", "space_group": "C2/m", "property": "magnetic ground state among collinear orders", "method": {"name": "r²SCAN", "program": "dft", "known_error": "On insulators without a U in our tests, it told rightly whether a magnet has a net moment or is an antiferromagnet in 124 of 135, missed measured ordered moments by 0.4 μB on average, and gave an order to 9 of 22 that really have none. Its competing phases and elements may have used any of our builds. Put on one zero, their energies agreed within 0.13 meV per atom in nine of ten, but about one magnetic run in fifty ended in another state."}, "notes": ["The moments are spins alone, and a site's is that within a sphere whose radius is about 0.4 of its atom's shortest bond.", "A label such as O2 counts that element's sites, in the structure's order.", "The values with spin–orbit coupling rest on a further run, with no atom moved and the spins started along c. All the others leave it out.", "With spin–orbit coupling a gap in r²SCAN is usually too narrow, so it needn't be nearer the real one than the gap without."], "caution": "Some of these results are doubtful; see the notes after them.", "values": {"magnetic_order": "antiferromagnetic", "kind_of_order_is_decided_in_this_method": true, "net_moment_μB_per_formula_unit": 0.0, "site_moments_μB": {"Cu": [0.64, -0.64], "O2": [0.06, -0.06]}, "with_spin_orbit": {"sizes_of_spin_moments_μB": {"Cu": 0.64}}, "without_it_on_the_same_k_points": {"sizes_of_spin_moments_μB": {"Cu": 0.64}}, "list_of_orders": [{"order": "the ground state's order (spins opposed in all of the Cu–Cu pairs at 5.60 Å, all at 5.70 Å and half at 5.87 Å)", "energy_meV_per_magnetic_atom": -7.6}, {"order": "spins opposed in all of the Cu–Cu pairs at 5.60 Å, none at 5.70 Å and half at 5.87 Å", "energy_meV_per_magnetic_atom": -3.1}, {"order": "parallel spins", "energy_meV_per_magnetic_atom": 0}, {"order": "spins opposed in none of the Cu–Cu pairs at 5.60 Å, none at 5.70 Å and all at 5.87 Å", "energy_meV_per_magnetic_atom": 0.3}]}, "structure": {"cell": {"a": 10.317, "b": 5.597, "c": 5.697, "beta": 121.17}, "sites": [["Sr", "4i", 0.2563, 0, 0.782], ["Cu", "2a", 0, 0, 0], ["U", "2d", 0, 0.5, 0.5], ["O", "4i", 0.2793, 0, 0.3706], ["O", "8j", 0.0496, 0.2425, 0.8089]], "relaxed_in": "r²SCAN", "starting_structure": "a calculated one from the Alexandria database"}, "ground_state": {"method": "r²SCAN", "program": "dft", "energy_above_hull_meV_per_atom": 50}, "notes_on_the_results": {"notes": ["By their coarse meshes of k-points, the list's energies can be several meV off.", "Spins are opposed in all of the Cu–Cu pairs at 5.60 Å and in all at 5.70 Å. The spins form alternating (1 1 −1) layers, 4.0 Å apart.", "This is the lowest state found from seven collinear starts. The list's distances and energies, per Cu, are from rougher runs with fewer k-points, on the structure relaxed from parallel spins. With the full k-points, and relaxed only where that promised a gain, this state lies 7.6 meV per Cu below parallel spins. Relaxing this order promised next to no gain, so its structure is the one to which the parallel start relaxed. The list leaves out further states, from +1.5 up.", "Without a U, the gap in r²SCAN of a compound with moments on an open d shell can be several times too narrow."]}}